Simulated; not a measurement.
{"formula": "C12H8Br2MnN4", "space_group": "Pnnm", "property": "infrared spectrum", "method": {"name": "r²SCAN+rVV10, from the harmonic vibrations at Γ and the Born charges, with those charges from Berry phases, and with the electronic permittivity in HSE06", "program": "dft", "known_error": "In our tests of r²SCAN on 200 measured infrared and Raman lines of 41 crystals, half of the frequencies were within 1.6% and nine in ten within 7%, soft ones worst, but no intensity was compared with a measurement; none of those tests was on a magnet."}, "notes": ["In our tests HSE06's electronic permittivity was 5% below the measured one in MnO, and 7 to 25% below PBEsol+U's in four oxides.", "By symmetry, the optical modes are 26Ag + 26B1g + 13B2g + 13B3g, seen in Raman spectra alone; 13B1u + 27B2u + 27B3u, seen in infrared spectra alone; and 14Au, seen in neither.", "Only a few kinds of bond are examined in naming a mode's motion, so it may also stretch others.", "The magnetic order has less symmetry than the atoms, and the modes are averaged over its domains, so any splitting that it causes is left out.", "The lines are at their harmonic, transverse frequencies, and a negative one is imaginary. Stability away from Γ wasn't calculated. Intensities are areas, averaged over directions and for a mole of the formula as it's written. A relative one has the largest as 100, and is null where symmetry forbids the line. Brackets give the direction of the field that is absorbed. Only the main shares of the kinetic energy are given.", "Harmonic stretches of bonds to H lie several per cent above the real ones.", "The remaining notes are on the crystal's structure and ground state.", "Without a U, the gap in r²SCAN+rVV10 of a compound with moments on an open d shell can be several times too narrow.", "r²SCAN+rVV10 can choose the wrong magnetic order, or give one to a crystal that really has none."], "caution": "Some of these results are doubtful; see the notes after them.", "structure": {"cell": {"a": 7.034, "b": 27.016, "c": 3.757}, "sites": [["Mn", "2a", 0, 0, 0], ["C", "4g", -0.0037, 0.2032, 0], ["C", "4g", 0.0423, 0.1147, 0], ["C", "4g", 0.1221, 0.162, 0], ["C", "4g", 0.3201, 0.1669, 0], ["C", "4g", 0.3371, 0.0783, 0], ["C", "4g", 0.4273, 0.1239, 0], ["N", "4g", 0.1151, 0.7653, 0], ["N", "4g", 0.1474, 0.0737, 0], ["H", "4g", 0.1103, 0.8904, 0], ["H", "4g", 0.3848, 0.2031, 0], ["H", "4g", 0.418, 0.0442, 0], ["H", "4g", 0.4191, 0.8746, 0], ["Br", "4g", 0.2604, 0.4669, 0]], "relaxed_in": "r²SCAN+rVV10", "starting_structure": "a measured one from the Crystallography Open Database"}, "values": {"infrared_active_lines": 67, "strongest_line_cm-1": 701, "its_intensity_km_per_mol": 199, "total_intensity_km_per_mol": 1966, "highest_polar_longitudinal_frequency_cm-1": 3224, "lines": [{"frequency_cm-1": -35, "symmetry": "B3g", "relative_intensity": null, "raman_active": true, "kinetic_energy": "C 67%, N 18%", "motion": "turns C₆H₄N₂ groups"}, {"frequency_cm-1": -35, "symmetry": "Au", "relative_intensity": null, "raman_active": false, "kinetic_energy": "C 61%, N 19%", "motion": "turns C₆H₄N₂ groups"}, {"frequency_cm-1": -22, "symmetry": "B1u (∥ c)", "relative_intensity": 0, "raman_active": false, "kinetic_energy": "C 43%, N 25%, Br 17%"}, {"frequency_cm-1": -17, "symmetry": "B2g", "relative_intensity": null, "raman_active": true, "kinetic_energy": "C 66%, N 27%", "motion": "shifts C₆H₄N₂ groups"}, {"frequency_cm-1": -4, "symmetry": "Au", "relative_intensity": null, "raman_active": false, "kinetic_energy": "Br 50%, C 20%, Mn 18%"}, {"frequency_cm-1": 9, "symmetry": "B2u (∥ b)", "relative_intensity": 0, "raman_active": false, "kinetic_energy": "Br 39%, C 34%"}, {"frequency_cm-1": 23, "symmetry": "Ag", "relative_intensity": null, "raman_active": true, "kinetic_energy": "C 54%, N 35%", "motion": "shifts C₆H₄N₂ groups"}, {"frequency_cm-1": 35, "symmetry": "B3u (∥ a)", "relative_intensity": 0, "raman_active": false, "kinetic_energy": "C 38%, N 36%, Br 16%"}, {"frequency_cm-1": 35, "symmetry": "B1g", "relative_intensity": null, "raman_active": true, "kinetic_energy": "C 62%, N 20%", "motion": "shifts C₆H₄N₂ groups"}, {"frequency_cm-1": 42, "symmetry": "B3u (∥ a)", "relative_intensity": 0, "raman_active": false, "kinetic_energy": "Br 54%, C 21%, Mn 15%"}, {"frequency_cm-1": 51, "symmetry": "B2g", "relative_intensity": null, "raman_active": true, "kinetic_energy": "C 67%, N 18%", "motion": "turns C₆H₄N₂ groups"}, {"frequency_cm-1": 54, "symmetry": "B1u (∥ c)", "relative_intensity": 6, "raman_active": false, "kinetic_energy": "C 68%, N 18%", "motion": "turns C₆H₄N₂ groups"}, {"frequency_cm-1": 55, "symmetry": "B2u (∥ b)", "relative_intensity": 2, "raman_active": false, "kinetic_energy": "C 45%, Br 21%, N 21%"}, {"frequency_cm-1": 78, "symmetry": "B3g", "relative_intensity": null, "raman_active": true, "kinetic_energy": "C 63%, N 19%, Br 15%", "motion": "shifts C₆H₄N₂ groups"}, {"frequency_cm-1": 79, "symmetry": "Ag", "relative_intensity": null, "raman_active": true, "kinetic_energy": "Br 77%, N 16%"}, {"frequency_cm-1": 83, "symmetry": "Au", "relative_intensity": null, "raman_active": false, "kinetic_energy": "C 65%, N 23%", "motion": "shifts C₆H₄N₂ groups"}, {"frequency_cm-1": 84, "symmetry": "B1g", "relative_intensity": null, "raman_active": true, "kinetic_energy": "Br 71%, N 16%"}, {"frequency_cm-1": 88, "symmetry": "B2g", "relative_intensity": null, "raman_active": true, "kinetic_energy": "Br 83%"}, {"frequency_cm-1": 92, "symmetry": "B3g", "relative_intensity": null, "raman_active": true, "kinetic_energy": "Br 80%"}, {"frequency_cm-1": 96, "symmetry": "B1g", "relative_intensity": null, "raman_active": true, "kinetic_energy": "C 47%, N 32%, Br 18%", "motion": "shifts C₆H₄N₂ groups"}, {"frequency_cm-1": 103, "symmetry": "B2u (∥ b)", "relative_intensity": 4, "raman_active": false, "kinetic_energy": "Br 57%, C 20%, N 18%"}, {"frequency_cm-1": 107, "symmetry": "B2g", "relative_intensity": null, "raman_active": true, "kinetic_energy": "C 43%, N 36%, Br 15%"}, {"frequency_cm-1": 110, "symmetry": "Ag", "relative_intensity": null, "raman_active": true, "kinetic_energy": "N 36%, C 34%, Br 27%"}, {"frequency_cm-1": 111, "symmetry": "B1u (∥ c)", "relative_intensity": 8, "raman_active": false, "kinetic_energy": "C 34%, N 30%, Mn 28%"}, {"frequency_cm-1": 116, "symmetry": "B3g", "relative_intensity": null, "raman_active": true, "kinetic_energy": "N 53%, C 35%", "motion": "turns C₆H₄N₂ groups"}, {"frequency_cm-1": 117, "symmetry": "B3u (∥ a)", "relative_intensity": 0, "raman_active": false, "kinetic_energy": "N 36%, C 35%, Br 24%"}, {"frequency_cm-1": 118, "symmetry": "Au", "relative_intensity": null, "raman_active": false, "kinetic_energy": "N 43%, C 27%, Mn 23%", "motion": "turns C₆H₄N₂ groups"}, {"frequency_cm-1": 118, "symmetry": "B3u (∥ a)", "relative_intensity": 16, "raman_active": false, "kinetic_energy": "Br 44%, C 28%, N 15%"}, {"frequency_cm-1": 119, "symmetry": "Ag", "relative_intensity": null, "raman_active": true, "kinetic_energy": "C 43%, Br 39%, N 16%", "motion": "shifts C₆H₄N₂ groups"}, {"frequency_cm-1": 124, "symmetry": "B1g", "relative_intensity": null, "raman_active": true, "kinetic_energy": "Br 58%, N 21%, C 19%"}, {"frequency_cm-1": 127, "symmetry": "B2u (∥ b)", "relative_intensity": 14, "raman_active": false, "kinetic_energy": "N 38%, C 26%, Br 23%"}, {"frequency_cm-1": 139, "symmetry": "Au", "relative_intensity": null, "raman_active": false, "kinetic_energy": "Mn 49%, Br 34%"}, {"frequency_cm-1": 140, "symmetry": "B1u (∥ c)", "relative_intensity": 90, "raman_active": false, "kinetic_energy": "Mn 50%, Br 39%"}, {"frequency_cm-1": 149, "symmetry": "B3g", "relative_intensity": null, "raman_active": true, "kinetic_energy": "C 58%, N 30%", "motion": "bends C₆H₄N₂ groups"}, {"frequency_cm-1": 150, "symmetry": "Ag", "relative_intensity": null, "raman_active": true, "kinetic_energy": "Br 50%, C 40%"}, {"frequency_cm-1": 152, "symmetry": "Au", "relative_intensity": null, "raman_active": false, "kinetic_energy": "C 53%, N 28%", "motion": "bends C₆H₄N₂ groups"}, {"frequency_cm-1": 153, "symmetry": "B1g", "relative_intensity": null, "raman_active": true, "kinetic_energy": "C 41%, Br 39%, N 16%"}, {"frequency_cm-1": 167, "symmetry": "B2g", "relative_intensity": null, "raman_active": true, "kinetic_energy": "C 49%, N 41%", "motion": "bends C₆H₄N₂ groups"}, {"frequency_cm-1": 169, "symmetry": "B1u (∥ c)", "relative_intensity": 8, "raman_active": false, "kinetic_energy": "C 48%, N 40%", "motion": "bends C₆H₄N₂ groups"}, {"frequency_cm-1": 178, "symmetry": "B3u (∥ a)", "relative_intensity": 10, "raman_active": false, "kinetic_energy": "Mn 35%, C 21%, N 21%"}, {"frequency_cm-1": 178, "symmetry": "B2u (∥ b)", "relative_intensity": 19, "raman_active": false, "kinetic_energy": "Mn 38%, N 23%, Br 19%"}, {"frequency_cm-1": 198, "symmetry": "Ag", "relative_intensity": null, "raman_active": true, "kinetic_energy": "C 51%, N 39%", "motion": "bends C₆H₄N₂ groups"}, {"frequency_cm-1": 202, "symmetry": "B1g", "relative_intensity": null, "raman_active": true, "kinetic_energy": "C 46%, N 45%", "motion": "bends C₆H₄N₂ groups"}, {"frequency_cm-1": 213, "symmetry": "B2u (∥ b)", "relative_intensity": 5, "raman_active": false, "kinetic_energy": "Mn 61%, C 25%"}, {"frequency_cm-1": 216, "symmetry": "B3u (∥ a)", "relative_intensity": 25, "raman_active": false, "kinetic_energy": "Mn 53%, C 28%"}, {"frequency_cm-1": 229, "symmetry": "B3u (∥ a)", "relative_intensity": 9, "raman_active": false, "kinetic_energy": "Mn 63%, C 23%"}, {"frequency_cm-1": 229, "symmetry": "B2u (∥ b)", "relative_intensity": 9, "raman_active": false, "kinetic_energy": "Mn 49%, C 28%, N 17%"}, {"frequency_cm-1": 362, "symmetry": "B2g", "relative_intensity": null, "raman_active": true, "kinetic_energy": "C 71%, H 23%", "motion": "bends C₆H₄N₂ groups"}, {"frequency_cm-1": 364, "symmetry": "B1u (∥ c)", "relative_intensity": 2, "raman_active": false, "kinetic_energy": "C 71%, H 22%", "motion": "bends C₆H₄N₂ groups"}, {"frequency_cm-1": 364, "symmetry": "B3g", "relative_intensity": null, "raman_active": true, "kinetic_energy": "C 70%, H 23%", "motion": "bends C₆H₄N₂ groups"}, {"frequency_cm-1": 365, "symmetry": "Au", "relative_intensity": null, "raman_active": false, "kinetic_energy": "C 70%, H 23%", "motion": "bends C₆H₄N₂ groups"}, {"frequency_cm-1": 412, "symmetry": "B1u (∥ c)", "relative_intensity": 9, "raman_active": false, "kinetic_energy": "C 52%, N 28%, H 20%", "motion": "bends C₆H₄N₂ groups"}, {"frequency_cm-1": 414, "symmetry": "B2g", "relative_intensity": null, "raman_active": true, "kinetic_energy": "C 52%, N 29%, H 20%", "motion": "bends C₆H₄N₂ groups"}, {"frequency_cm-1": 415, "symmetry": "Au", "relative_intensity": null, "raman_active": false, "kinetic_energy": "C 51%, N 30%, H 19%", "motion": "bends C₆H₄N₂ groups"}, {"frequency_cm-1": 416, "symmetry": "B3g", "relative_intensity": null, "raman_active": true, "kinetic_energy": "C 51%, N 30%, H 19%", "motion": "bends C₆H₄N₂ groups"}, {"frequency_cm-1": 478, "symmetry": "B3u (∥ a)", "relative_intensity": 0, "raman_active": false, "kinetic_energy": "C 60%, N 36%", "motion": "bends C₆H₄N₂ groups"}, {"frequency_cm-1": 479, "symmetry": "Ag", "relative_intensity": null, "raman_active": true, "kinetic_energy": "C 60%, N 36%", "motion": "bends C₆H₄N₂ groups"}, {"frequency_cm-1": 485, "symmetry": "B2u (∥ b)", "relative_intensity": 4, "raman_active": false, "kinetic_energy": "C 60%, N 36%", "motion": "bends C₆H₄N₂ groups"}, {"frequency_cm-1": 486, "symmetry": "B1g", "relative_intensity": null, "raman_active": true, "kinetic_energy": "C 60%, N 36%", "motion": "bends C₆H₄N₂ groups"}, {"frequency_cm-1": 570, "symmetry": "Ag", "relative_intensity": null, "raman_active": true, "kinetic_energy": "C 88%", "motion": "bends C₆H₄N₂ groups"}, {"frequency_cm-1": 570, "symmetry": "B1g", "relative_intensity": null, "raman_active": true, "kinetic_energy": "C 88%", "motion": "bends C₆H₄N₂ groups"}, {"frequency_cm-1": 570, "symmetry": "B3u (∥ a)", "relative_intensity": 3, "raman_active": false, "kinetic_energy": "C 88%", "motion": "bends C₆H₄N₂ groups"}, {"frequency_cm-1": 570, "symmetry": "B2u (∥ b)", "relative_intensity": 0, "raman_active": false, "kinetic_energy": "C 88%", "motion": "bends C₆H₄N₂ groups"}, {"frequency_cm-1": 570, "symmetry": "Au", "relative_intensity": null, "raman_active": false, "kinetic_energy": "C 77%", "motion": "bends C₆H₄N₂ groups"}, {"frequency_cm-1": 571, "symmetry": "B3g", "relative_intensity": null, "raman_active": true, "kinetic_energy": "C 77%", "motion": "bends C₆H₄N₂ groups"}, {"frequency_cm-1": 571, "symmetry": "B1u (∥ c)", "relative_intensity": 11, "raman_active": false, "kinetic_energy": "C 76%", "motion": "bends C₆H₄N₂ groups"}, {"frequency_cm-1": 571, "symmetry": "B2g", "relative_intensity": null, "raman_active": true, "kinetic_energy": "C 76%", "motion": "bends C₆H₄N₂ groups"}, {"frequency_cm-1": 663, "symmetry": "Ag", "relative_intensity": null, "raman_active": true, "kinetic_energy": "C 66%, N 29%", "motion": "bends C₆H₄N₂ groups"}, {"frequency_cm-1": 663, "symmetry": "B2u (∥ b)", "relative_intensity": 30, "raman_active": false, "kinetic_energy": "C 66%, N 28%", "motion": "bends C₆H₄N₂ groups"}, {"frequency_cm-1": 663, "symmetry": "B1g", "relative_intensity": null, "raman_active": true, "kinetic_energy": "C 66%, N 29%", "motion": "bends C₆H₄N₂ groups"}, {"frequency_cm-1": 664, "symmetry": "B3u (∥ a)", "relative_intensity": 4, "raman_active": false, "kinetic_energy": "C 67%, N 28%", "motion": "bends C₆H₄N₂ groups"}, {"frequency_cm-1": 699, "symmetry": "B3g", "relative_intensity": null, "raman_active": true, "kinetic_energy": "H 48%, C 36%, N 16%", "motion": "bends C₆H₄N₂ groups"}, {"frequency_cm-1": 700, "symmetry": "B2g", "relative_intensity": null, "raman_active": true, "kinetic_energy": "H 48%, C 36%, N 16%", "motion": "bends C₆H₄N₂ groups"}, {"frequency_cm-1": 700, "symmetry": "Au", "relative_intensity": null, "raman_active": false, "kinetic_energy": "H 48%, C 36%, N 16%", "motion": "bends C₆H₄N₂ groups"}, {"frequency_cm-1": 701, "symmetry": "B1u (∥ c)", "relative_intensity": 100, "raman_active": false, "kinetic_energy": "H 48%, C 36%, N 16%", "motion": "bends C₆H₄N₂ groups"}, {"frequency_cm-1": 806, "symmetry": "B1g", "relative_intensity": null, "raman_active": true, "kinetic_energy": "C 65%, N 29%"}, {"frequency_cm-1": 807, "symmetry": "Ag", "relative_intensity": null, "raman_active": true, "kinetic_energy": "C 64%, N 29%"}, {"frequency_cm-1": 807, "symmetry": "B2u (∥ b)", "relative_intensity": 2, "raman_active": false, "kinetic_energy": "C 64%, N 29%"}, {"frequency_cm-1": 808, "symmetry": "B2g", "relative_intensity": null, "raman_active": true, "kinetic_energy": "H 60%, C 35%", "motion": "bends C₆H₄N₂ groups"}, {"frequency_cm-1": 808, "symmetry": "B3g", "relative_intensity": null, "raman_active": true, "kinetic_energy": "H 60%, C 35%", "motion": "bends C₆H₄N₂ groups"}, {"frequency_cm-1": 808, "symmetry": "B1u (∥ c)", "relative_intensity": 35, "raman_active": false, "kinetic_energy": "H 61%, C 35%", "motion": "bends C₆H₄N₂ groups"}, {"frequency_cm-1": 808, "symmetry": "B3u (∥ a)", "relative_intensity": 4, "raman_active": false, "kinetic_energy": "C 64%, N 30%"}, {"frequency_cm-1": 808, "symmetry": "Au", "relative_intensity": null, "raman_active": false, "kinetic_energy": "H 61%, C 35%", "motion": "bends C₆H₄N₂ groups"}, {"frequency_cm-1": 918, "symmetry": "Au", "relative_intensity": null, "raman_active": false, "kinetic_energy": "H 64%, C 35%", "motion": "bends C₆H₄N₂ groups"}, {"frequency_cm-1": 918, "symmetry": "B3g", "relative_intensity": null, "raman_active": true, "kinetic_energy": "H 64%, C 35%", "motion": "bends C₆H₄N₂ groups"}, {"frequency_cm-1": 918, "symmetry": "B1u (∥ c)", "relative_intensity": 10, "raman_active": false, "kinetic_energy": "H 64%, C 35%", "motion": "bends C₆H₄N₂ groups"}, {"frequency_cm-1": 918, "symmetry": "B2g", "relative_intensity": null, "raman_active": true, "kinetic_energy": "H 64%, C 35%", "motion": "bends C₆H₄N₂ groups"}, {"frequency_cm-1": 970, "symmetry": "B2g", "relative_intensity": null, "raman_active": true, "kinetic_energy": "H 69%, C 31%", "motion": "bends C₆H₄N₂ groups"}, {"frequency_cm-1": 971, "symmetry": "B3g", "relative_intensity": null, "raman_active": true, "kinetic_energy": "H 68%, C 31%", "motion": "bends C₆H₄N₂ groups"}, {"frequency_cm-1": 973, "symmetry": "B1u (∥ c)", "relative_intensity": 0, "raman_active": false, "kinetic_energy": "H 69%, C 31%", "motion": "bends C₆H₄N₂ groups"}, {"frequency_cm-1": 973, "symmetry": "Au", "relative_intensity": null, "raman_active": false, "kinetic_energy": "H 69%, C 31%", "motion": "bends C₆H₄N₂ groups"}, {"frequency_cm-1": 1001, "symmetry": "B3g", "relative_intensity": null, "raman_active": true, "kinetic_energy": "H 69%, C 31%", "motion": "bends C₆H₄N₂ groups"}, {"frequency_cm-1": 1002, "symmetry": "B2g", "relative_intensity": null, "raman_active": true, "kinetic_energy": "H 69%, C 31%", "motion": "bends C₆H₄N₂ groups"}, {"frequency_cm-1": 1002, "symmetry": "Au", "relative_intensity": null, "raman_active": false, "kinetic_energy": "H 69%, C 31%", "motion": "bends C₆H₄N₂ groups"}, {"frequency_cm-1": 1003, "symmetry": "B1u (∥ c)", "relative_intensity": 3, "raman_active": false, "kinetic_energy": "H 69%, C 31%", "motion": "bends C₆H₄N₂ groups"}, {"frequency_cm-1": 1049, "symmetry": "B3u (∥ a)", "relative_intensity": 0, "raman_active": false, "kinetic_energy": "C 85%", "motion": "bends C₆H₄N₂ groups"}, {"frequency_cm-1": 1050, "symmetry": "Ag", "relative_intensity": null, "raman_active": true, "kinetic_energy": "C 84%", "motion": "bends C₆H₄N₂ groups"}, {"frequency_cm-1": 1050, "symmetry": "B2u (∥ b)", "relative_intensity": 9, "raman_active": false, "kinetic_energy": "C 85%", "motion": "bends C₆H₄N₂ groups"}, {"frequency_cm-1": 1052, "symmetry": "B1g", "relative_intensity": null, "raman_active": true, "kinetic_energy": "C 84%", "motion": "bends C₆H₄N₂ groups"}, {"frequency_cm-1": 1069, "symmetry": "B2u (∥ b)", "relative_intensity": 23, "raman_active": false, "kinetic_energy": "C 40%, H 37%, N 23%"}, {"frequency_cm-1": 1070, "symmetry": "Ag", "relative_intensity": null, "raman_active": true, "kinetic_energy": "C 41%, H 37%, N 22%"}, {"frequency_cm-1": 1070, "symmetry": "B3u (∥ a)", "relative_intensity": 9, "raman_active": false, "kinetic_energy": "C 40%, H 37%, N 23%"}, {"frequency_cm-1": 1070, "symmetry": "B1g", "relative_intensity": null, "raman_active": true, "kinetic_energy": "C 41%, H 37%, N 22%"}, {"frequency_cm-1": 1139, "symmetry": "Ag", "relative_intensity": null, "raman_active": true, "kinetic_energy": "H 67%, C 30%", "motion": "bends C₆H₄N₂ groups"}, {"frequency_cm-1": 1140, "symmetry": "B3u (∥ a)", "relative_intensity": 4, "raman_active": false, "kinetic_energy": "H 68%, C 29%", "motion": "bends C₆H₄N₂ groups"}, {"frequency_cm-1": 1140, "symmetry": "B1g", "relative_intensity": null, "raman_active": true, "kinetic_energy": "H 67%, C 30%", "motion": "bends C₆H₄N₂ groups"}, {"frequency_cm-1": 1141, "symmetry": "B2u (∥ b)", "relative_intensity": 0, "raman_active": false, "kinetic_energy": "H 67%, C 30%", "motion": "bends C₆H₄N₂ groups"}, {"frequency_cm-1": 1209, "symmetry": "Ag", "relative_intensity": null, "raman_active": true, "kinetic_energy": "H 57%, C 36%", "motion": "bends C₆H₄N₂ groups"}, {"frequency_cm-1": 1210, "symmetry": "B1g", "relative_intensity": null, "raman_active": true, "kinetic_energy": "H 57%, C 36%", "motion": "bends C₆H₄N₂ groups"}, {"frequency_cm-1": 1213, "symmetry": "B2u (∥ b)", "relative_intensity": 12, "raman_active": false, "kinetic_energy": "H 55%, C 37%", "motion": "bends C₆H₄N₂ groups"}, {"frequency_cm-1": 1213, "symmetry": "B3u (∥ a)", "relative_intensity": 35, "raman_active": false, "kinetic_energy": "H 54%, C 37%", "motion": "bends C₆H₄N₂ groups"}, {"frequency_cm-1": 1235, "symmetry": "B2u (∥ b)", "relative_intensity": 16, "raman_active": false, "kinetic_energy": "C 56%, H 37%"}, {"frequency_cm-1": 1236, "symmetry": "B1g", "relative_intensity": null, "raman_active": true, "kinetic_energy": "C 56%, H 37%"}, {"frequency_cm-1": 1236, "symmetry": "Ag", "relative_intensity": null, "raman_active": true, "kinetic_energy": "C 56%, H 37%"}, {"frequency_cm-1": 1236, "symmetry": "B3u (∥ a)", "relative_intensity": 5, "raman_active": false, "kinetic_energy": "C 55%, H 38%"}, {"frequency_cm-1": 1321, "symmetry": "B1g", "relative_intensity": null, "raman_active": true, "kinetic_energy": "C 69%, N 25%"}, {"frequency_cm-1": 1321, "symmetry": "Ag", "relative_intensity": null, "raman_active": true, "kinetic_energy": "C 68%, N 24%"}, {"frequency_cm-1": 1321, "symmetry": "B2u (∥ b)", "relative_intensity": 0, "raman_active": false, "kinetic_energy": "C 68%, N 25%"}, {"frequency_cm-1": 1321, "symmetry": "B3u (∥ a)", "relative_intensity": 0, "raman_active": false, "kinetic_energy": "C 68%, N 25%"}, {"frequency_cm-1": 1359, "symmetry": "Ag", "relative_intensity": null, "raman_active": true, "kinetic_energy": "H 74%, C 25%", "motion": "bends C₆H₄N₂ groups"}, {"frequency_cm-1": 1360, "symmetry": "B1g", "relative_intensity": null, "raman_active": true, "kinetic_energy": "H 75%, C 25%", "motion": "bends C₆H₄N₂ groups"}, {"frequency_cm-1": 1361, "symmetry": "B3u (∥ a)", "relative_intensity": 0, "raman_active": false, "kinetic_energy": "H 73%, C 26%", "motion": "bends C₆H₄N₂ groups"}, {"frequency_cm-1": 1362, "symmetry": "B2u (∥ b)", "relative_intensity": 0, "raman_active": false, "kinetic_energy": "H 74%, C 25%", "motion": "bends C₆H₄N₂ groups"}, {"frequency_cm-1": 1439, "symmetry": "Ag", "relative_intensity": null, "raman_active": true, "kinetic_energy": "C 43%, H 36%, N 21%"}, {"frequency_cm-1": 1439, "symmetry": "B1g", "relative_intensity": null, "raman_active": true, "kinetic_energy": "C 43%, H 35%, N 21%"}, {"frequency_cm-1": 1440, "symmetry": "B3u (∥ a)", "relative_intensity": 98, "raman_active": false, "kinetic_energy": "C 42%, H 37%, N 21%"}, {"frequency_cm-1": 1440, "symmetry": "B2u (∥ b)", "relative_intensity": 6, "raman_active": false, "kinetic_energy": "C 42%, H 36%, N 21%"}, {"frequency_cm-1": 1501, "symmetry": "B2u (∥ b)", "relative_intensity": 50, "raman_active": false, "kinetic_energy": "C 55%, H 40%"}, {"frequency_cm-1": 1502, "symmetry": "B3u (∥ a)", "relative_intensity": 3, "raman_active": false, "kinetic_energy": "C 55%, H 40%"}, {"frequency_cm-1": 1502, "symmetry": "Ag", "relative_intensity": null, "raman_active": true, "kinetic_energy": "C 55%, H 40%"}, {"frequency_cm-1": 1503, "symmetry": "B1g", "relative_intensity": null, "raman_active": true, "kinetic_energy": "C 55%, H 40%"}, {"frequency_cm-1": 1597, "symmetry": "Ag", "relative_intensity": null, "raman_active": true, "kinetic_energy": "C 77%", "motion": "stretches C–C"}, {"frequency_cm-1": 1597, "symmetry": "B3u (∥ a)", "relative_intensity": 7, "raman_active": false, "kinetic_energy": "C 77%, H 15%", "motion": "stretches C–C"}, {"frequency_cm-1": 1598, "symmetry": "B1g", "relative_intensity": null, "raman_active": true, "kinetic_energy": "C 77%", "motion": "stretches C–C"}, {"frequency_cm-1": 1598, "symmetry": "B2u (∥ b)", "relative_intensity": 12, "raman_active": false, "kinetic_energy": "C 77%, H 15%", "motion": "stretches C–C"}, {"frequency_cm-1": 1624, "symmetry": "B2u (∥ b)", "relative_intensity": 84, "raman_active": false, "kinetic_energy": "C 82%", "motion": "stretches C–C antisymmetrically"}, {"frequency_cm-1": 1625, "symmetry": "Ag", "relative_intensity": null, "raman_active": true, "kinetic_energy": "C 82%", "motion": "stretches C–C antisymmetrically"}, {"frequency_cm-1": 1626, "symmetry": "B3u (∥ a)", "relative_intensity": 0, "raman_active": false, "kinetic_energy": "C 82%", "motion": "stretches C–C antisymmetrically"}, {"frequency_cm-1": 1626, "symmetry": "B1g", "relative_intensity": null, "raman_active": true, "kinetic_energy": "C 82%", "motion": "stretches C–C antisymmetrically"}, {"frequency_cm-1": 2291, "symmetry": "B2u (∥ b)", "relative_intensity": 92, "raman_active": false, "kinetic_energy": "C 63%, N 37%", "motion": "stretches C–N"}, {"frequency_cm-1": 2292, "symmetry": "Ag", "relative_intensity": null, "raman_active": true, "kinetic_energy": "C 63%, N 37%", "motion": "stretches C–N"}, {"frequency_cm-1": 2292, "symmetry": "B3u (∥ a)", "relative_intensity": 21, "raman_active": false, "kinetic_energy": "C 63%, N 37%", "motion": "stretches C–N"}, {"frequency_cm-1": 2293, "symmetry": "B1g", "relative_intensity": null, "raman_active": true, "kinetic_energy": "C 63%, N 37%", "motion": "stretches C–N"}, {"frequency_cm-1": 3192, "symmetry": "B2u (∥ b)", "relative_intensity": 1, "raman_active": false, "kinetic_energy": "H 92%", "motion": "stretches C–H"}, {"frequency_cm-1": 3192, "symmetry": "B3u (∥ a)", "relative_intensity": 0, "raman_active": false, "kinetic_energy": "H 92%", "motion": "stretches C–H"}, {"frequency_cm-1": 3193, "symmetry": "Ag", "relative_intensity": null, "raman_active": true, "kinetic_energy": "H 92%", "motion": "stretches C–H"}, {"frequency_cm-1": 3193, "symmetry": "B1g", "relative_intensity": null, "raman_active": true, "kinetic_energy": "H 92%", "motion": "stretches C–H"}, {"frequency_cm-1": 3193, "symmetry": "B2u (∥ b)", "relative_intensity": 2, "raman_active": false, "kinetic_energy": "H 92%", "motion": "stretches C–H"}, {"frequency_cm-1": 3193, "symmetry": "B3u (∥ a)", "relative_intensity": 0, "raman_active": false, "kinetic_energy": "H 92%", "motion": "stretches C–H"}, {"frequency_cm-1": 3194, "symmetry": "Ag", "relative_intensity": null, "raman_active": true, "kinetic_energy": "H 92%", "motion": "stretches C–H"}, {"frequency_cm-1": 3194, "symmetry": "B1g", "relative_intensity": null, "raman_active": true, "kinetic_energy": "H 92%", "motion": "stretches C–H"}, {"frequency_cm-1": 3208, "symmetry": "B3u (∥ a)", "relative_intensity": 5, "raman_active": false, "kinetic_energy": "H 92%", "motion": "stretches C–H"}, {"frequency_cm-1": 3209, "symmetry": "B2u (∥ b)", "relative_intensity": 4, "raman_active": false, "kinetic_energy": "H 92%", "motion": "stretches C–H"}, {"frequency_cm-1": 3209, "symmetry": "Ag", "relative_intensity": null, "raman_active": true, "kinetic_energy": "H 92%", "motion": "stretches C–H"}, {"frequency_cm-1": 3209, "symmetry": "B1g", "relative_intensity": null, "raman_active": true, "kinetic_energy": "H 92%", "motion": "stretches C–H"}, {"frequency_cm-1": 3223, "symmetry": "Ag", "relative_intensity": null, "raman_active": true, "kinetic_energy": "H 91%", "motion": "stretches C–H"}, {"frequency_cm-1": 3223, "symmetry": "B3u (∥ a)", "relative_intensity": 4, "raman_active": false, "kinetic_energy": "H 91%", "motion": "stretches C–H"}, {"frequency_cm-1": 3224, "symmetry": "B2u (∥ b)", "relative_intensity": 38, "raman_active": false, "kinetic_energy": "H 91%", "motion": "stretches C–H"}, {"frequency_cm-1": 3224, "symmetry": "B1g", "relative_intensity": null, "raman_active": true, "kinetic_energy": "H 91%", "motion": "stretches C–H"}]}, "ground_state": {"method": "r²SCAN+rVV10", "program": "dft", "energy_above_hull_meV_per_atom": 280, "magnetic_order": "antiferromagnetic"}, "notes_on_the_results": {"notes": ["The second strongest line, at 1440 cm⁻¹, is 98% as strong as the strongest, so a small error could make them change places.", "The Born charges, as means over directions and each element's atoms, are 2.27 for Mn, 0.13 for C, −0.67 for N, 0.15 for H and −1.16 for Br. A line's dipole needn't follow from the mean Born charges, since their principal values run from −0.72 to 0.86 for C, from −0.98 to −0.37 for N and from −1.47 to −0.78 for Br.", "The lowest vibration at Γ, at 35i cm⁻¹, is too near zero to tell whether the crystal would distort.", "The remaining notes are on the crystal's structure and ground state.", "Its volume ends 5% smaller than in the measured structure from which it began. The calculation leaves out thermal and zero-point expansion."]}, "run_times": {"this_property": ["r²SCAN+rVV10 finite-difference Γ-point phonons with their ground state (108 atoms, 12 k-points, spin-polarised): 53 min on 16 vCPUs (AMD EPYC).", "r²SCAN+rVV10 single point with Berry-phase polarisation, 82 runs (108 atoms, 32 k-points, spin-polarised): 52 s to 2.9 min each on 16 vCPUs (AMD EPYC), summing to 2.8 h.", "HSE06 single point (108 atoms, 9 k-points, spin-polarised): 3.4 min on 16 vCPUs (AMD EPYC).", "HSE06 DFPT permittivity and Born charges with their ground state (108 atoms, 9 k-points, further k-points of its own for the field's response, spin-polarised): 23 min on 32 vCPUs (AMD EPYC).", "Together these used 72 vCPU-hours."]}}